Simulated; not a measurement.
{"formula": "KCuCl2", "space_group": "R-3m", "property": "effective masses", "method": {"name": "r²SCAN+rVV10 without spin–orbit coupling or phonons, as the bare bands' conductivity masses, averaged over each edge's carriers at 300 K", "program": "The DFT code and BoltzTraP2 26.3.1", "known_error": "We have no test on bands as narrow as its holes', whose masses depend strongly on the functional, and whose real carriers often hop as small polarons, while in our tests the electrons' masses of 12 semiconductors were 8% off HSE06's."}, "notes": ["A carrier's mass is the harmonic mean over directions.", "The distance to the next band is the least at one k-point, among the states within 0.1 eV of the edge.", "Spin–orbit coupling splits a degenerate valence top, and can make the holes' density-of-states mass lighter.", "Coordinates of k are in the reciprocal axes of the conventional cell.", "The remaining notes are on the crystal's structure and ground state.", "r²SCAN binds monovalent Cu in halides too weakly against divalent Cu and the metal, by 0.3 to 0.5 eV for each Cu atom in our tests against measurement. So it makes the real CuCl, CuBr and CuI unstable, and halides with less Cu too stable.", "r²SCAN+rVV10 puts Cu's and Ag's filled d levels too high, so such a compound's gap is typically 1 to 2 eV too narrow, and can close."], "caution": "Some of these results are doubtful; see the notes after them.", "values": {"electron_mass_mₑ": 0.66, "electron_masses_by_direction_mₑ": {"in the ab plane": 0.85, "along c": 0.45}, "electron_density_of_states_mass_mₑ": 0.67, "effective_density_of_conduction_states_at_300_K_per_cm3": 1.4e+19, "conduction_bottom_at": "Γ", "distance_to_the_next_conduction_band_eV": 2.86, "hole_mass_mₑ": 13, "hole_masses_by_direction_mₑ": {"in the ab plane": 26, "along c": 6.9}, "hole_density_of_states_mass_mₑ": 21, "effective_density_of_valence_states_at_300_K_per_cm3": 2.5e+21, "valence_top_at": "zone-boundary point k = (0, 0, 1.5)", "distance_to_the_next_valence_band_eV": 0.0}, "structure": {"cell": {"a": 4.653, "c": 21.659}, "sites": [["K", "3a", 0, 0, 0], ["Cu", "3b", 0, 0, 0.5], ["Cl", "6c", 0, 0, 0.4036]], "relaxed_in": "r²SCAN+rVV10", "starting_structure": "a calculated one from the Alexandria database"}, "ground_state": {"method": "r²SCAN+rVV10", "program": "dft", "energy_above_hull_meV_per_atom": 110, "magnetic_order": "none"}, "notes_on_the_results": {"notes": ["Two bands meet at the valence top, to within 5 meV.", "HSE06 puts the valence top near k = (0.31, 0.38, 0.5), so the holes' masses may differ from these."]}, "run_times": {"this_property": ["r²SCAN+rVV10 single point with band energies, 3 runs (4 atoms, 108 k-points): from 7 s (bands at 48 k-points) to 12 s (bands at 266 k-points) on 4 vCPUs (Intel Xeon), summing to 29 s.", "r²SCAN+rVV10 single point with band energies, 2 runs (4 atoms, 108 k-points, bands at 320 k-points): 8 to 10 s each on 16 vCPUs (Intel Xeon).", "BoltzTraP2, band interpolation and Boltzmann transport (4 atoms, 6 bands, 362 irreducible k-points): 8 s on 4 vCPUs (AMD EPYC).", "Together these used 7.3 vCPU-minutes."]}}